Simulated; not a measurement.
{"formula": "Rb2GeSi3O9", "space_group": "P6_3/m", "property": "Bader charges", "method": {"name": "r²SCAN, with Bader's analysis of the density", "program": "our DFT code", "known_error": "In our tests on over 100 crystals, our DFT code's and VASP's mean charges of an element differed by 0.01 e in the median, and by about 0.3 e at most, in perchlorates, where our DFT code's match a calculation with all the electrons."}, "notes": ["Sites are numbered by element in the order of the structure's list, and are given only where an element's atoms differ by 0.05 e or more.", "A Bader charge is not an oxidation state: in a salt it's usually smaller, and in an alloy it also counts how the atoms share the space.", "Our own script averages the atoms' charges, and gives any maximum of the density on a bond between two like atoms of a non-metal or metalloid to those atoms.", "The remaining notes are on the crystal's structure and ground state.", "The gap in r²SCAN is typically 20 to 30% too narrow, by our tests."], "values": {"mean_charges_e": {"Rb": 0.88, "Ge": 2.7, "Si": 3.33, "O": -1.6}, "charges_of_unlike_sites_e": {"O1": -1.7, "O2": -1.56}, "mean_basin_volumes_Å3": {"Rb": 23.7, "Ge": 5.8, "Si": 2.8, "O": 15.0}}, "structure": {"cell": {"a": 6.828, "c": 9.753}, "sites": [["Rb", "4f", "1/3", "2/3", 0.0595], ["Ge", "2b", 0, 0, 0], ["Si", "6h", 0.3728, 0.1392, 0.25], ["O", "6h", 0.4988, 0.4175, 0.25], ["O", "12i", 0.034, 0.7919, 0.6092]], "relaxed_in": "r²SCAN", "starting_structure": "a calculated one from the Materials Cloud three-dimensional crystals database, as copied in the data set Massive Atomic Diversity"}, "ground_state": {"method": "r²SCAN", "program": "our DFT code", "energy_above_hull_meV_per_atom": 0, "magnetic_order": "none"}, "run_times": {"this_property": ["Our DFT code, r²SCAN single point with Bader charges (30 atoms, 144 k-points): 16 s on 16 vCPUs (AMD EPYC)."]}}